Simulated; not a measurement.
{"formula": "Ti6FeP2", "space_group": "P-62m", "property": "magnetic ground state among collinear orders", "method": {"name": "r²SCAN", "program": "dft", "known_error": "On metals of V to Ni other than oxides and halides in our tests, it told rightly whether a magnet has a net moment or is an antiferromagnet in 82 of 96, made strong magnets' net moments 14% too large on average, and gave moments to 13 of 22 that have no magnetic order. Its competing phases and elements may have used any of our builds. Put on one zero, their energies agreed within 0.13 meV per atom in nine of ten, but about one magnetic run in fifty ended in another state."}, "notes": ["The moments are spins alone, and a site's is that within a sphere whose radius is about 0.4 of its atom's shortest bond.", "A label such as Ti1 counts that element's sites, in the structure's order.", "r²SCAN puts the magnetic metals Cr, Fe and Co too low in energy beside many of their compounds, so one that has been made can seem unstable, most of all where that element is among its competing phases.", "Plain r²SCAN's moments in the antiferromagnetic metals that we tested were about right where the measured ones are large, but 1 to 2 μB too high where those are about 2 μB or less. Plain r²SCAN also gives moments, small or large, to many metals that have no magnetic order."], "caution": "Some of these results are doubtful; see the notes after them.", "structure": {"cell": {"a": 6.826, "c": 3.277}, "sites": [["Ti", "3f", 0.4147, 0, 0], ["Ti", "3g", 0.7467, 0, 0.5], ["Fe", "1a", 0, 0, 0], ["P", "2d", "1/3", "2/3", 0.5]], "relaxed_in": "r²SCAN", "starting_structure": "a calculated one from the Alexandria database"}, "values": {"magnetic_order": "antiferromagnetic", "kind_of_order_is_decided_in_this_method": false, "net_moment_μB_per_formula_unit": 0.0, "site_moments_μB": {"Ti1": [0.39, -0.39, 0.32, -0.32], "Fe": [0.58, -0.58]}, "list_of_orders": [{"order": "the ground state's order (spins opposed in all of the Ti1–Ti1 pairs at 3.31 Å, 2/3 at 3.54 Å and 2/3 of the Fe–Fe pairs at 6.80 Å)", "energy_meV_per_magnetic_atom": -0.8}, {"order": "parallel spins (0.1 μB on Ti and 1.2 μB on Fe)", "energy_meV_per_magnetic_atom": 0}, {"order": "spins opposed in all of the Ti1–Ti1 pairs at 3.31 Å, none at 3.54 Å and none of the Fe–Fe pairs at 6.80 Å (0.9 μB on Fe)", "energy_meV_per_magnetic_atom": 0.6}]}, "ground_state": {"method": "r²SCAN", "program": "dft", "energy_above_hull_meV_per_atom": 84}, "notes_on_the_results": {"notes": ["By their coarse meshes of k-points, the list's energies can be several meV off.", "The magnetic order is undecided, since the lowest states are too close to rank with confidence. One of them has a net moment of 1.8 μB per formula unit, and the values are for another. Spins are parallel out to 2.83 Å, and opposed in all of the Fe–Fe pairs at 3.28 Å and in all of the Ti1–Ti1 pairs at 3.28 Å.", "This is the lowest state found from 11 collinear starts. The list's distances and energies, per magnetic atom, are from rougher runs with fewer k-points, on the structure relaxed from parallel spins. With the two compared states relaxed and with the full k-points, this state lies 2.4 meV per magnetic atom below parallel spins. The list leaves out further states, from +3.3 up. The atoms that count as magnetic here are half of the Ti and all of the Fe."]}}